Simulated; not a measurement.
{"formula": "ZnSe", "space_group": "F-43m", "property": "the elastic constants, and the bulk, shear and Young's moduli", "method": {"name": "small strains, starting from the crystal as relaxed in SCAN", "program": "VASP 6.6.1", "run_in": "SCAN", "as_run": ["VASP strained the relaxed crystal, in SCAN."], "in_general": "The cell is strained slightly along each independent direction, its atoms are relaxed, and the elastic constants are read from the stresses, in the ground state's own method and magnetic order. The moduli are Hill's means for a dense polycrystal at 0 K. They say how a perfect crystal gives at first, and nothing of when it yields or breaks. Our DFT code, VASP or ABINIT gives the forces and stresses, and our own scripts fit the constants to them. Outside our DFT code they also relax the atoms, and they correct VASP's stress for its cutoff."}, "notes": ["VASP strained the relaxed crystal, in SCAN."], "values": {"bulk_modulus_in_GPa": 66, "shear_modulus_in_GPa": 31, "Young's_modulus_in_GPa": 80}, "structure": {"cell": {"a": 5.648}, "sites": [["Zn", "4a", 0, 0, 0], ["Se", "4c", 0.25, 0.25, 0.25]], "relaxed_in": "SCAN", "starting_structure": "a measured one from the Crystallography Open Database"}, "notes_on_the_results": {"notes": ["Elastic constants in GPa (atoms relaxed under strains of about 1%): C₁₁ = 90.4, C₁₂ = 53.3, C₄₄ = 43.0.", "A polycrystal, by Hill's mean: bulk modulus 65.7 GPa, shear modulus 30.7 GPa, Young's modulus 79.7 GPa, Poisson's ratio 0.30."]}, "run_times": {"this_calculation": ["The learned potential PET-OMat, finite-difference Hessian to precondition DFT's relaxation, 2 runs (2 atoms): 7 to 8 s each on 4 vCPUs (AMD EPYC).", "VASP, SCAN relaxation in a fixed cell for the elastic constants, 2 runs (2 atoms, 432 k-points, 3 steps): 1.9 to 2.7 min each on 4 vCPUs.", "Together these used 20 vCPU-minutes."]}}